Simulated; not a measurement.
{"formula": "BaTeS3", "space_group": "Pnma", "property": "electric field gradients and quadrupole couplings", "method": {"name": "r²SCAN+rVV10", "program": "dft", "known_error": "In our tests on 74 crystals, 83 quadrupole couplings of various elements lay typically 10% from the measured ones, and within 25% four times in five, though small ones can be far off."}, "notes": ["The gradients are for atoms at rest. Vzz is the tensor's principal value of largest size. A coupling is the size of eQVzz/h, for the isotope's tabulated quadrupole moment Q (Stone, IAEA, INDC(NDS)-0833, 2021). A site's number counts its element's sites in the structure's order.", "Spin–orbit coupling is left out, which can move the gradients at and beside Te. In our tests it moved some heavy elements' by next to nothing, and Bi's in Bi₂Se₃ by over half.", "The remaining notes are on the crystal's structure and ground state.", "The gap in r²SCAN+rVV10 is typically 20 to 30% too narrow, by our tests."], "values": {"sites": {"Ba": {"Vzz_1e21_V_per_m2": -2.72, "asymmetry": 0.02, "isotope": "137Ba", "quadrupole_coupling_size_MHz": 15.5, "highest_NQR_line_MHz": 7.75}, "Te": {"Vzz_1e21_V_per_m2": -34.9, "asymmetry": 0.05}, "S1": {"Vzz_1e21_V_per_m2": 19.1, "asymmetry": 0.03, "Vzz_axis": "towards a neighbouring Te", "isotope": "33S", "quadrupole_coupling_size_MHz": 32.0, "highest_NQR_line_MHz": 16.0}, "S2": {"Vzz_1e21_V_per_m2": 18.5, "asymmetry": 0.04, "Vzz_axis": "towards a neighbouring Te", "isotope": "33S", "quadrupole_coupling_size_MHz": 31.1, "highest_NQR_line_MHz": 15.6}}}, "structure": {"cell": {"a": 7.441, "b": 6.913, "c": 10.972}, "sites": [["Ba", "4c", 0.2447, 0.25, 0.0869], ["Te", "4c", 0.477, 0.25, 0.7552], ["S", "4c", 0.1302, 0.25, 0.5552], ["S", "8d", 0.1235, 0.5139, 0.8416]], "relaxed_in": "r²SCAN+rVV10", "starting_structure": "a calculated one from the Materials Project"}, "ground_state": {"method": "r²SCAN+rVV10", "program": "dft", "energy_above_hull_meV_per_atom": 0, "magnetic_order": "none"}, "notes_on_the_results": {"notes": ["By Löwdin's projections, S1's p orbital along the axis of Vzz holds 1.20 electrons, and the two across it 1.73 each on average; S2's p orbital along the axis of Vzz holds 1.21 electrons, and the two across it 1.72 each on average. These counts move charge from anions to cations, so they compare only between sites with like neighbours, and to about 0.03 electron. They can explain a change of tens of percent in a gradient, but no smaller one."]}, "run_times": {"this_property": ["r²SCAN+rVV10 single point with electric field gradients (20 atoms, 72 k-points): 10 s on 16 vCPUs (AMD EPYC).", "r²SCAN+rVV10 single point (20 atoms, 72 k-points): 18 s on 16 vCPUs (Intel Xeon).", "Together these used 7.5 vCPU-minutes."]}}